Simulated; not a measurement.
{"formula": "V2MoAl", "space_group": "Ama2", "property": "relaxed structure and formation energy", "method": {"name": "r²SCAN", "program": "dft", "known_error": "On magnetic metals in our tests, it missed measured formation enthalpies by 0.08 eV per atom and volumes by 2% on average. Its competing phases and elements may have used any of our builds. Put on one zero, their energies agreed within 0.13 meV per atom in nine of ten, but about one magnetic run in fifty ended in another state."}, "notes": ["A learned potential took the relaxation's first steps, and DFT finished it. No distortion of lower symmetry was looked for, except any that an order of spins or orbitals brings, so the crystal may be unstable against one.", "The hull is built from a list of measured and predicted phases of these elements, in the same method. Most of those were relaxed by a learned potential and then loosely by DFT, which in a few left the potential's cell as it was.", "In our tests the cohesive energies of 22 transition metals missed by 0.4 eV per atom on average, and a compound carries its elements' errors in proportion.", "The states at the Fermi level are averaged over about 0.1 eV.", "A label such as V1 counts that element's sites, in the structure's order.", "The formation energy is relative to bcc V, bcc Mo and fcc Al.", "Our list of phases has no other structure of this formula, so none was compared."], "caution": "Some of these results are doubtful; see the notes after them.", "values": {"formation_energy_eV_per_atom": -0.231, "energy_above_hull_meV_per_atom": 45, "cohesive_energy_eV_per_atom": 4.87, "band_gap_eV": 0.0, "states_at_fermi_level_per_eV_per_atom": 0.85, "unenhanced_sommerfeld_coefficient_mJ_per_K2_per_mol_of_atoms": 2.01, "density_g_per_cm3": 6.59, "volume_Å3_per_atom": 14.17, "magnetic_order": "ferromagnetic", "kind_of_order_is_decided_in_this_method": false, "net_moment_μB_per_formula_unit": 0.96, "dimensions_of_bonding": 3, "is_polar": true, "nearest_neighbours_Å": {"V–Mo": 2.39, "V–V": 2.42, "V–Al": 2.69}, "neighbours": {"V1": "6 V (2 at 2.42, 2 at 2.90 and 2 at 3.03 Å), 4 Al (2 at 2.70 and 2 at 2.71 Å) and 4 Mo (2 at 2.94 and 2 at 2.96 Å)", "V2": "4 Mo (1 at 2.39, 1 at 2.45 and 2 at 2.96 Å), 4 Al (3 at 2.69 and 1 at 2.71 Å) and 6 V (2 at 2.90, 2 at 3.01 and 2 at 3.03 Å)", "Mo": "8 V (2 at 2.39 to 2.45 and 6 at 2.94 to 2.96 Å), 4 Al (3 at 2.71 and 1 at 2.74 Å) and 2 Mo at 2.98 Å", "Al": "8 V (3 at 2.69, 2 at 2.70 and 3 at 2.71 Å) and 4 Mo (3 at 2.71 and 1 at 2.74 Å) [icosahedron]"}, "lowest_mixture_of_other_formulas": [{"formula": "V3Al", "space_group": "Fm-3m", "share_of_atoms": 0.6, "formation_energy_eV_per_atom": -0.278, "structure_is_from": "our own calculations"}, {"formula": "VMo5Al2", "space_group": "P-4m2", "share_of_atoms": 0.4, "formation_energy_eV_per_atom": -0.274, "structure_is_from": "OQMD"}], "energy_above_that_mixture_meV_per_atom": 45}, "structure": {"cell": {"a": 4.842, "b": 6.796, "c": 6.888}, "sites": [["V", "4a", 0, 0, 0], ["V", "4b", 0.25, 0.1311, 0.3826], ["Mo", "4b", 0.25, 0.3719, 0.129], ["Al", "4b", 0.25, 0.2543, 0.7535]], "relaxed_in": "r²SCAN", "before_relaxation": {"source": "a calculated one from the Open Quantum Materials Database", "space_group": "Ama2", "cell": {"a": 4.859, "b": 6.756, "c": 6.966}, "sites": [["V", "4a", 0, 0, 0], ["V", "4b", 0.25, 0.1369, 0.3885], ["Mo", "4b", 0.25, 0.3698, 0.1317], ["Al", "4b", 0.25, 0.2577, 0.7562]]}}, "notes_on_the_results": {"notes": ["The relaxed crystal is itself among the listed phases, one from OQMD.", "The magnetic order is undecided, since the lowest states are too close to rank with confidence. DFT often gives a metal weak moments that the real one lacks, so this one's may not be real."]}, "run_times": {"relaxation_and_ground_state": ["The learned potential PET-OMat, first guess at the structure, which DFT may not use (8 atoms): 10 s on 4 vCPUs (AMD EPYC).", "r²SCAN single point, 5 runs (8 atoms): from 14 s (288 k-points, light settings) to 50 s (288 k-points, spin-polarised, light settings) on 4 vCPUs (Intel Xeon), summing to 2.2 min.", "r²SCAN single point, 7 runs (spin-polarised): from 15 s to 2.1 min (both of those: 16 atoms, 144 k-points, light settings) on 16 vCPUs (Intel Xeon), summing to 7.1 min.", "r²SCAN relaxation, 2 runs (spin-polarised, 7 steps): 24 s (8 atoms, 320 k-points) and 47 s (16 atoms, 160 k-points) on 16 vCPUs (Intel Xeon).", "r²SCAN single point (8 atoms, 288 k-points, spin-polarised, light settings): 5.8 min on 4 vCPUs (Intel Xeon).", "r²SCAN single point, 2 runs (spin-polarised, light settings): 60 s (8 atoms, 288 k-points) and 2.4 min (16 atoms, 144 k-points) on 16 vCPUs (Intel Xeon).", "r²SCAN single point with band energies (8 atoms, 800 k-points, bands at 301 k-points, spin-polarised): 27 s on 16 vCPUs (Intel Xeon).", "Together these used 3.8 vCPU-hours."]}}